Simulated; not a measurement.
{"formula": "K2CuFe(CN)6", "space_group": "C2/m", "property": "effective masses", "method": {"name": "r²SCAN without spin–orbit coupling or phonons, as the bare bands' conductivity masses, averaged over each edge's carriers at 300 K", "program": "The DFT code and BoltzTraP2 26.3.1", "known_error": "We have no test on magnets or on bands as narrow as its electrons' and holes', whose masses depend strongly on the functional, and whose real carriers often hop as small polarons."}, "notes": ["A carrier's mass is the harmonic mean over directions.", "The distance to the next band is the least at one k-point, among the states within 0.1 eV of the edge.", "A density-of-states mass is that of one band with both spins which would hold as many carriers.", "The moments are held in their order, which a real crystal may have lost at 300 K. Another order, even of nearly the same energy, can halve or double a heavy mass.", "Values are capped at 50 mₑ. A heavier mass is only rough, and the interpolation's noise can make it far too light.", "Coordinates of k are in the reciprocal axes of the conventional cell.", "The remaining notes are on the crystal's structure and ground state.", "r²SCAN can choose the wrong magnetic order, or give one to a crystal that really has none."], "caution": "Some of these results are doubtful; see the notes after them.", "values": {"electron_mass_mₑ": 20, "electron_masses_by_direction_mₑ": {"along b": 7.6, "at 4° from c": "over 50", "at 4° from the normal to the bc plane": "over 50"}, "electron_density_of_states_mass_mₑ": 9.4, "effective_density_of_conduction_states_at_300_K_per_cm3": 7.3e+20, "conduction_bottom_at": "zone-boundary point k = (1, 0, −0.5)", "distance_to_the_next_conduction_band_of_its_spin_eV": 3.4, "distance_to_the_conduction_bottom_of_the_other_spin_eV": 3.36, "hole_mass_mₑ": 4.4, "hole_masses_by_direction_mₑ": {"at 9° from the normal to the bc plane": 2.7, "along b": 6.3, "at 9° from c": 6.4}, "hole_density_of_states_mass_mₑ": 4.5, "effective_density_of_valence_states_at_300_K_per_cm3": 2.4e+20, "valence_top_at": "zone-boundary point k = (1, 0, 0)", "distance_to_the_next_valence_band_of_its_spin_eV": 0.01, "distance_to_the_valence_top_of_the_other_spin_eV": 0.0}, "structure": {"cell": {"a": 12.306, "b": 6.906, "c": 6.903, "beta": 121.57}, "sites": [["K", "4i", 0.2526, 0, 0.7827], ["Cu", "2a", 0, 0, 0], ["Fe", "2d", 0, 0.5, 0.5], ["C", "4i", 0.3248, 0, 0.4026], ["C", "8j", 0.0308, 0.3123, 0.7181], ["N", "4i", 0.2168, 0, 0.3436], ["N", "8j", 0.053, 0.2014, 0.8623]], "relaxed_in": "r²SCAN", "starting_structure": "a calculated one from the Materials Project"}, "ground_state": {"method": "r²SCAN", "program": "dft", "energy_above_hull_meV_per_atom": 158, "magnetic_order": "ferromagnetic", "kind_of_order_is_decided_in_this_method": false}, "notes_on_the_results": {"notes": ["Electrons, whose edge lies at the zone-boundary point k = (1, 0, −0.5): 7.57 mₑ along b, 60 at 4° from c and 340 at 4° from the normal to the bc plane, with a harmonic mean of 19.8. Their density-of-states mass, that of one band with both spins which would hold as many carriers as all their valleys do, is 9.43 mₑ. At the edge's own wavevector, the next band of its spin lies 3.49 eV higher. Among the states within 0.1 eV of the edge, that vertical distance falls to about 3.40 eV. The other spin's edge lies about 3.36 eV higher.", "The gap of these bands, 1.13 eV, is well under HSE06's, 3.18, but HSE06 can overstate the gaps of such compounds, so either may be the nearer.", "The remaining notes are on the crystal's structure and ground state.", "The crystal's relaxation moved far from the starting structure.", "The crystal's relaxation began in space group P-1 with 16 atoms in the primitive cell, and ended within 0.03 Å of the higher symmetry of space group C2/m.", "The magnetic order is undecided, since the lowest states are too close to rank with confidence.", "The gap depends on the order: in r²SCAN and on the same k-points, another state, with opposed spins and no net moment, has a gap that is 0.07 eV wider.", "Without a U, the gap in r²SCAN of a compound with moments on an open d shell can be several times too narrow."]}, "run_times": {"this_property": ["r²SCAN single point with band energies, 5 runs (16 atoms, 180 k-points, spin-polarised): from 33 s (bands at 112 k-points) to 53 s (bands at 320 k-points) on 16 vCPUs (AMD EPYC), summing to 3.8 min.", "BoltzTraP2, band interpolation and Boltzmann transport (16 atoms, 8 bands, 481 irreducible k-points): 11 s on 4 vCPUs (AMD EPYC).", "Together these used 61 vCPU-minutes."]}}